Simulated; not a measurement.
{"formula": "LaOs2", "space_group": "P6_3/mmc", "property": "relaxed structure and ground state", "method": {"name": "LAK", "program": "VASP 6.6.1", "in_general": "The crystal is relaxed with density functional theory in VASP, a plane-wave PAW code, using LAK, a meta-GGA functional, with spin. DFT starts from a learned potential's guess (PET-MAD or PET-OMat) where that lies near the starting structure, and from the starting structure too where the guess goes far. A few collinear magnetic orders are tried wherever a moment survives, and the relaxation keeps the starting symmetry unless such an order lowers it. All this is at 0 K, for perfectly ordered crystals, without zero-point energy, spin–orbit coupling, a Hubbard U or long-range dispersion forces. VASP gives the energies, forces and stresses, and our own optimiser moves the atoms and the cell, with the stress corrected for the finite cutoff."}, "values": {"volume_Å3_per_atom": 20.03, "density_g_per_cm3": 14.36, "formation_energy_eV_per_atom": -0.05, "band_gap_eV": 0.0, "magnetic_order": "antiferromagnetic", "net_spin_moment_μB_per_formula_unit": 0.0, "largest_atomic_spin_moment_μB": 0.79}, "structure": {"cell": {"a": 5.439, "c": 9.379}, "sites": [["La", "4f", "1/3", "2/3", 0.0628], ["Os", "2a", 0, 0, 0], ["Os", "6h", 0.831, 0.662, 0.25]], "relaxed_in": "LAK", "starting_structure": "a calculated one from the Materials Project", "before_relaxation": {"space_group": "P6_3/mmc", "cell": {"a": 5.346, "c": 9.327}, "sites": [["La", "4f", "1/3", "2/3", 0.0651], ["Os", "2a", 0, 0, 0], ["Os", "6h", 0.8308, 0.6616, 0.25]]}}, "notes_on_the_results": {"notes": ["Relaxed LaOs₂: space group P6_3/mmc, 12 atoms in the primitive cell, 20.03 Å³ per atom, 14.36 g/cm³", "Neighbours: La has 12 Os (3 at 3.20, 6 at 3.24 and 3 at 3.32 Å) and 4 La (3 at 3.35 and 1 at 3.51 Å). Os1 has 6 Os at 2.83 Å and 6 La at 3.20 Å [icosahedron]. Os2 has 6 Os (2 at 2.68, 2 at 2.76 and 2 at 2.83 Å) and 6 La (4 at 3.24 and 2 at 3.32 Å) [icosahedron].", "Formation energy: −0.050 eV per atom, from double hcp La (space group P6_3/mmc, antiferromagnetic in LAK, unlike the real metal) and hcp Os (space group P6_3/mmc).", "Magnetism: antiferromagnetic, with no net moment. Spins are parallel out to 4.71 Å, and opposed in all of the Os2–Os2 pairs at 4.95 Å and in none at 5.44 Å. The spins form alternating (001) layers, 4.7 Å apart. The moments within atomic spheres, whose radii are about 0.4 of each atom's shortest bond and so grow with it, are La ±0.05, Os2 ±0.79 μB.", "This is the lowest state found from 16 collinear starts. On the structure relaxed from parallel spins, rougher runs with fewer k-points give the states these energies in meV per magnetic atom, by the share of Os2–Os2 pairs that are opposed: this order (none at 4.67 Å and all at 5.00 Å), −7.6; none at 4.67 Å and half at 5.00 Å (0.4 μB on only 3/4 of the Os), −0.2; parallel (0.2 μB on only 3/4 of the Os), 0; all at 4.67 Å and none at 5.00 Å (0.2 to 0.5 μB on only 3/4 of the Os), +1.7. With each relaxed and with the full k-points, this state lies 5.9 meV per magnetic atom below parallel spins. The list leaves out further states, from +2.0 up. The atoms that count as magnetic here are 3/4 of the Os.", "Band gap (LAK): none, so it is a metal. The density of states at the Fermi level, averaged over about 0.1 eV, is 0.91 per eV per atom."]}, "run_times": {"this_calculation": ["VASP, LAK single point, 5 runs (12 atoms, light settings): from 13 min (144 k-points) to 27 min (32 k-points, spin-polarised) on 4 vCPUs (AMD EPYC), summing to 97 min.", "VASP, LAK single point, 15 runs (spin-polarised): from 9.0 min (12 atoms, 320 k-points) to 5.3 h (24 atoms, 72 k-points, light settings) on 16 vCPUs, summing to 31 h.", "The learned potential PET-OMat, finite-difference Hessian to precondition DFT's relaxation, 7 runs (12 atoms): 8 to 12 s each on 4 vCPUs, summing to 74 s.", "VASP, LAK relaxation, 7 runs (12 atoms, spin-polarised): from 19 min (144 k-points, 3 steps) to 3.7 h (320 k-points, 4 steps) on 16 vCPUs, summing to 12 h.", "VASP, LAK single point, with its SCF unconverged (12 atoms, 144 k-points, spin-polarised, light settings): 3.0 h on 16 vCPUs (AMD EPYC).", "VASP, check of an input that wasn't run, unfinished: 6 s on 16 vCPUs (AMD EPYC).", "VASP, LAK single point with band energies (12 atoms, 320 k-points, bands at 64 k-points, spin-polarised): 2.7 h on 16 vCPUs (AMD EPYC).", "Together these used 773 vCPU-hours."]}}